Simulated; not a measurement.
{"material": "amorphous Y₁O₀.₉₁N₀.₃₉ on monolayer MoS₂", "family": "amorphous insulators on monolayer channels", "design": {"channel": "MoS2", "host": "Y", "guest": null, "share": 0.5, "nitrogen": 0.3}, "what": "one periodic stack of partly crystallised Y₁O₀.₉₁N₀.₃₉ and monolayer MoS₂, with two interfaces", "formula": "Mo12Y48H8N20O46S24", "method": "A stack is periodic, with one perfect trigonal prismatic sheet of 12 formula units between the two faces of a film of the insulator. The film was melted and quenched alone by the learned potential PET-MAD, with every mass set to 25 u, and four hydrogens on each face, which extra anions balance (two H₂O in an oxide). Restraints kept it within 21 Å, the anions apart, and each hydrogen on an anion near its face. That potential, with D3's dispersion, laid the sheet on the film and set the stack's height. Then r²SCAN+rVV10 relaxed its atoms for up to about eight steps at Γ, and r²SCAN at one other k-point lined up the sheet and the film's middle by the potentials at their atoms. The insulator's edges are medians over 6 cells of the glass alone, which PET-MAD quenched and r²SCAN relaxed. They are from PBE0 with 1/ε∞ of exact exchange, in one snapshot of PET-MAD's zero-point and 300 K vibrations. The sheet is cut from the 2H crystal, as r²SCAN+rVV10 relaxes that. Its edges are the free sheet's in HSE06, each moved as spin–orbit coupling moves r²SCAN's. The code is our DFT code, but for the crystal, the spin–orbit shifts and the glass's ε∞, which are VASP's.", "check_against_measurements": {"summary": "This method failed its check, against 20 barriers for holes by photoemission on MoS₂ and WS₂ of one or more layers. A change of insulator was 1.31 eV off (root mean square), where 0.5 was allowed and predicting no change gives 1.28. The values were 1.0 eV off, and the worst, one each of TiO₂ and ZnO, 2.5 eV. Three changes of channel on silica were 0.95 eV off, against 0.57. Six conduction edges by internal photoemission were from 0.4 eV too low to 1.4 eV too high. These figures are from before hydrogen was tethered to the anions in the melt. The channel's gap, which the barrier for electrons subtracts, is unchecked, as are the density, the permittivity and the bonds.", "properties": {}}, "caveats": ["The barriers rest on the dipoles of the film's faces, which the potential and the assumed amount of hydrogen set, and the standard errors leave that out. The potential feels no long-range field, and nothing keeps a film unpolarised. So a stack's barriers are for the film's middle, between faces whose own can differ by 2 eV. An insulator that is grown on a sheet may meet it quite differently, and its screening of the sheet's gap isn't included.", "A stack has a gap if r²SCAN gives it over 0.3 eV at its one k-point. The others are averaged in, and the mean is unsound if they are the majority.", "By our own rule, a cell is partly crystallised if its cations' strongest Bragg peak is over half a perfect crystal's. Glassy ones have 0.15 to 0.4 of it, and some lie between.", "The hybrid's gaps of these glasses can miss those of real films by about 2 eV either way. Silica's is 9.9 eV against a measured 8.9 (Afanas'ev and Stesmans, 2000).", "The quick quench leaves defects in some films, such as molecules of water, or silicon with under four anions."], "caution": "Some of these results are doubtful; see the notes after them.", "this_stack": {"electron_barrier_ev": null, "hole_barrier_ev": null, "r2scan_gap_at_one_k_point_ev": 0.023}, "mean_of_all_stacks": {"electron_barrier_ev": null, "hole_barrier_ev": null, "percent_with_a_gap": 18.75}, "partly_crystallised": true, "strongest_bragg_peak_of_the_cations": 0.65, "closest_pair_across_without_hydrogen": {"atoms": "S–O", "angstrom": 2.85}, "hydrogens_on_no_anion": 0, "oxygens_with_two_or_more_hydrogens": 0, "quench_ps": 15.3, "structure_from_learned_potential": {"lattice_angstrom": [[11.0, 0.0, 0.0], [-5.5, 9.526, 0.0], [0.0, 0.0, 26.218]], "sites_fractional": [["Mo", 0.176, 0.6972, 0.0606], ["S", 0.8433, 0.3648, 0.0001], ["S", 0.8441, 0.3652, 0.1187], ["Mo", 0.3412, 0.0298, 0.0602], ["S", 0.0096, 0.6987, 0.001], ["S", 0.0088, 0.696, 0.1192], ["Mo", 0.1734, 0.1985, 0.0619], ["S", 0.8417, 0.8651, 0.001], ["S", 0.84, 0.8671, 0.1198], ["Mo", 0.3418, 0.5339, 0.063], ["S", 0.0099, 0.198, 0.001], ["S", 0.0068, 0.1984, 0.1203], ["Mo", 0.5086, 0.8655, 0.0609], ["S", 0.1773, 0.5318, 0.0019], ["S", 0.1729, 0.5312, 0.1209], ["Mo", 0.5081, 0.3652, 0.0614], ["S", 0.1735, 0.0309, 0.0022], ["S", 0.1743, 0.0298, 0.1199], ["Mo", 0.6754, 0.7007, 0.0606], ["S", 0.342, 0.3686, 0.0055], ["S", 0.341, 0.3655, 0.1221], ["Mo", 0.8418, 0.0326, 0.0602], ["S", 0.508, 0.6985, 0.002], ["S", 0.5104, 0.7011, 0.1209], ["Mo", 0.6762, 0.1981, 0.0595], ["S", 0.3417, 0.8634, 0.0011], ["S", 0.3412, 0.8642, 0.1201], ["Mo", 0.8421, 0.5306, 0.0595], ["S", 0.5073, 0.1992, 0.0007], ["S", 0.5085, 0.1965, 0.1185], ["Mo", 0.0062, 0.8635, 0.0611], ["S", 0.6738, 0.5323, 0.0012], ["S", 0.6757, 0.5338, 0.1189], ["Mo", 0.0094, 0.364, 0.0601], ["S", 0.6745, 0.0306, 0.0007], ["S", 0.6757, 0.0328, 0.1198], ["Y", 0.349, 0.0708, 0.4996], ["N", 0.6652, 0.6881, 0.6481], ["O", 0.3572, 0.1769, 0.2269], ["Y", 0.6325, 0.366, 0.5381], ["Y", 0.5838, 0.9501, 0.5097], ["Y", 0.5729, 0.8183, 0.6757], ["Y", 0.1186, 0.6427, 0.3264], ["O", 0.3332, 0.4482, 0.4343], ["Y", 0.908, 0.7008, 0.569], ["Y", 0.283, 0.336, 0.513], ["N", 0.1734, 0.4712, 0.8695], ["Y", 0.2539, 0.4406, 0.6314], ["O", 0.4876, 0.1807, 0.3557], ["O", 0.1842, 0.5961, 0.6554], ["N", 0.013, 0.7371, 0.377], ["O", 0.1004, 0.037, 0.2827], ["Y", 0.2378, 0.5425, 0.7844], ["O", 0.2034, 0.1107, 0.5395], ["Y", 0.9058, 0.09, 0.6133], ["N", 0.304, 0.2789, 0.902], ["N", 0.4409, 0.4442, 0.5816], ["Y", 0.4786, 0.036, 0.6233], ["O", 0.4828, 0.7278, 0.7555], ["O", 0.8125, 0.3221, 0.7083], ["Y", 0.9335, 0.4609, 0.6416], ["Y", 0.3517, 0.259, 0.3919], ["N", 0.1147, 0.9595, 0.7128], ["Y", 0.6947, 0.885, 0.3871], ["N", 0.5041, 0.838, 0.5961], ["Y", 0.1819, 0.9469, 0.2302], ["N", 0.0547, 0.239, 0.4854], ["N", 0.1269, 0.2148, 0.6512], ["Y", 0.5876, 0.2037, 0.7317], ["N", 0.3907, 0.3803, 0.3136], ["N", 0.415, 0.485, 0.8268], ["O", 0.3888, 0.4583, 0.7001], ["Y", 0.1674, 0.2701, 0.2887], ["O", 0.0197, 0.5856, 0.565], ["O", 0.944, 0.2994, 0.5979], ["O", 0.9828, 0.4668, 0.7967], ["N", 0.7148, 0.4761, 0.4017], ["O", 0.5977, 0.0113, 0.4204], ["Y", 0.8797, 0.814, 0.6867], ["O", 0.1234, 0.3184, 0.7646], ["O", 0.3049, 0.756, 0.3837], ["Y", 0.5329, 0.3075, 0.2824], ["Y", 0.0556, 0.3229, 0.4059], ["Y", 0.1776, 0.8141, 0.437], ["O", 0.2368, 0.7521, 0.7742], ["O", 0.7972, 0.9955, 0.6858], ["Y", 0.5792, 0.5445, 0.4463], ["Y", 0.1916, 0.7972, 0.6966], ["Y", 0.8822, 0.165, 0.7473], ["Y", 0.0371, 0.9244, 0.7919], ["O", 0.0822, 0.5335, 0.4454], ["O", 0.611, 0.6599, 0.3753], ["Y", 0.0001, 0.39, 0.5218], ["Y", 0.8895, 0.5768, 0.4551], ["O", 0.66, 0.5743, 0.2667], ["O", 0.686, 0.3488, 0.2158], ["Y", 0.5887, 0.6786, 0.564], ["N", 0.3389, 0.8401, 0.4972], ["Y", 0.8292, 0.5826, 0.2187], ["N", 0.2712, 0.8398, 0.277], ["O", 0.46, 0.9503, 0.7037], ["O", 0.847, 0.2592, 0.3727], ["O", 0.9489, 0.0588, 0.8077], ["N", 0.8301, 0.7273, 0.769], ["O", 0.7441, 0.4569, 0.6102], ["O", 0.7911, 0.9782, 0.5406], ["O", 0.0229, 0.8034, 0.4964], ["O", 0.8361, 0.8611, 0.3252], ["O", 0.6229, 0.1366, 0.2832], ["Y", 0.6702, 0.2519, 0.4137], ["Y", 0.9777, 0.0055, 0.4992], ["Y", 0.3276, 0.6448, 0.4536], ["O", 0.9675, 0.9122, 0.6043], ["O", 0.2414, 0.1494, 0.8033], ["Y", 0.5759, 0.5905, 0.7668], ["Y", 0.5048, 0.612, 0.3053], ["O", 0.5418, 0.1231, 0.545], ["Y", 0.555, 0.4407, 0.652], ["Y", 0.3683, 0.5043, 0.9052], ["N", 0.4616, 0.2944, 0.4727], ["N", 0.6068, 0.3973, 0.7654], ["Y", 0.8702, 0.3065, 0.2917], ["Y", 0.1245, 0.2405, 0.8435], ["O", 0.4818, 0.1041, 0.8228], ["Y", 0.0387, 0.9613, 0.3672], ["N", 0.9033, 0.5291, 0.2866], ["Y", 0.4566, 0.9535, 0.3382], ["O", 0.2442, 0.5214, 0.5391], ["O", 0.5642, 0.8439, 0.315], ["Y", 0.1945, 0.0648, 0.6234], ["Y", 0.2605, 0.7208, 0.5719], ["Y", 0.802, 0.6294, 0.3393], ["O", 0.7933, 0.355, 0.4873], ["O", 0.8922, 0.9521, 0.4242], ["O", 0.5514, 0.7362, 0.4781], ["Y", 0.8815, 0.9499, 0.2524], ["O", 0.6771, 0.0854, 0.7767], ["O", 0.9567, 0.6505, 0.6846], ["O", 0.1326, 0.1972, 0.3674], ["N", 0.4346, 0.1943, 0.665], ["O", 0.1092, 0.4293, 0.3199], ["N", 0.7281, 0.5988, 0.5142], ["O", 0.9563, 0.8156, 0.2185], ["O", 0.2556, 0.8954, 0.6159], ["Y", 0.4629, 0.8996, 0.7834], ["Y", 0.2514, 0.2315, 0.7238], ["Y", 0.4438, 0.2886, 0.8363], ["Y", 0.8477, 0.5317, 0.7578], ["O", 0.2331, 0.03, 0.4218], ["O", 0.9427, 0.1709, 0.2562], ["H", 0.3232, 0.8125, 0.2507], ["H", 0.6229, 0.1008, 0.2496], ["H", 0.6458, 0.2873, 0.1869], ["H", 0.3845, 0.2175, 0.1933], ["H", 0.0049, 0.4605, 0.8319], ["H", 0.1097, 0.4888, 0.8931], ["H", 0.2795, 0.2095, 0.9311], ["H", 0.5798, 0.1293, 0.8276]]}, "structure_after_r2scan": {"lattice_angstrom": [[11.0, 0.0, 0.0], [-5.5, 9.526, 0.0], [0.0, 0.0, 26.218]], "sites_fractional": [["Mo", 0.1539, 0.712, 0.0591], ["S", 0.8202, 0.3799, 0.0001], ["S", 0.8229, 0.3803, 0.1178], ["Mo", 0.3193, 0.046, 0.0589], ["S", 0.9866, 0.7135, 0.0], ["S", 0.9883, 0.7121, 0.1184], ["Mo", 0.1531, 0.2143, 0.0606], ["S", 0.8193, 0.8803, 0.0003], ["S", 0.8193, 0.8819, 0.1197], ["Mo", 0.3196, 0.5472, 0.0614], ["S", 0.9881, 0.2128, 0.0001], ["S", 0.9862, 0.2145, 0.1192], ["Mo", 0.4871, 0.8826, 0.0599], ["S", 0.1565, 0.5471, 0.9997], ["S", 0.1525, 0.5467, 0.1196], ["Mo", 0.486, 0.3788, 0.0606], ["S", 0.1504, 0.0457, 0.001], ["S", 0.1513, 0.0433, 0.1194], ["Mo", 0.655, 0.7156, 0.06], ["S", 0.3205, 0.3817, 0.0031], ["S", 0.3198, 0.3801, 0.1207], ["Mo", 0.8199, 0.0469, 0.0597], ["S", 0.4867, 0.7136, 0.0007], ["S", 0.488, 0.7161, 0.1197], ["Mo", 0.6518, 0.2125, 0.0593], ["S", 0.3204, 0.8801, 0.9999], ["S", 0.3185, 0.88, 0.119], ["Mo", 0.8206, 0.5474, 0.0592], ["S", 0.4856, 0.2142, 0.9998], ["S", 0.4835, 0.2094, 0.1177], ["Mo", 0.9827, 0.8775, 0.0601], ["S", 0.6519, 0.5465, 0.0007], ["S", 0.6536, 0.5482, 0.1187], ["Mo", 0.9898, 0.3811, 0.0589], ["S", 0.6535, 0.0471, 0.0003], ["S", 0.6538, 0.0482, 0.1194], ["Y", 0.3592, 0.0614, 0.4988], ["N", 0.6733, 0.6837, 0.6539], ["O", 0.3251, 0.1699, 0.231], ["Y", 0.6406, 0.362, 0.5421], ["Y", 0.5957, 0.944, 0.5125], ["Y", 0.5875, 0.8233, 0.6785], ["Y", 0.1373, 0.6431, 0.3206], ["O", 0.3264, 0.4275, 0.4396], ["Y", 0.9267, 0.6901, 0.5714], ["Y", 0.2848, 0.3267, 0.5179], ["N", 0.224, 0.5044, 0.8469], ["Y", 0.2758, 0.4461, 0.63], ["O", 0.4959, 0.1754, 0.3546], ["O", 0.1894, 0.5725, 0.673], ["N", 0.0305, 0.7253, 0.3743], ["O", 0.0834, 0.0158, 0.2899], ["Y", 0.2625, 0.5448, 0.7528], ["O", 0.2136, 0.1007, 0.5383], ["Y", 0.9138, 0.088, 0.6124], ["N", 0.2923, 0.2877, 0.8988], ["N", 0.4679, 0.4476, 0.5831], ["Y", 0.4853, 0.0277, 0.6234], ["O", 0.4939, 0.723, 0.7561], ["O", 0.8082, 0.31, 0.7085], ["Y", 0.9366, 0.4463, 0.6441], ["Y", 0.354, 0.2484, 0.3948], ["N", 0.1231, 0.963, 0.7119], ["Y", 0.7027, 0.8814, 0.3907], ["N", 0.512, 0.8342, 0.5981], ["Y", 0.1574, 0.9364, 0.2336], ["N", 0.0558, 0.2255, 0.4909], ["N", 0.1421, 0.2188, 0.6402], ["Y", 0.5852, 0.1958, 0.7339], ["N", 0.391, 0.3747, 0.3182], ["N", 0.5201, 0.5181, 0.8478], ["O", 0.3882, 0.4585, 0.704], ["Y", 0.1668, 0.2526, 0.2924], ["O", 0.0378, 0.5758, 0.5716], ["O", 0.9016, 0.2715, 0.5954], ["O", 0.9299, 0.3923, 0.8029], ["N", 0.7186, 0.4796, 0.4008], ["O", 0.6052, 0.0077, 0.4159], ["Y", 0.892, 0.8111, 0.6869], ["O", 0.1246, 0.3134, 0.7548], ["O", 0.3249, 0.755, 0.3758], ["Y", 0.5246, 0.3014, 0.2829], ["Y", 0.0709, 0.3217, 0.4113], ["Y", 0.1939, 0.7979, 0.4356], ["O", 0.2353, 0.7382, 0.7696], ["O", 0.8125, 0.9942, 0.6861], ["Y", 0.5855, 0.5342, 0.4499], ["Y", 0.1962, 0.7923, 0.6947], ["Y", 0.8785, 0.1642, 0.7488], ["Y", 0.0471, 0.9336, 0.7933], ["O", 0.1071, 0.5367, 0.4487], ["O", 0.547, 0.659, 0.3876], ["Y", 0.0051, 0.3837, 0.5252], ["Y", 0.8992, 0.5745, 0.4553], ["O", 0.6594, 0.5636, 0.2712], ["O", 0.6384, 0.3528, 0.2064], ["Y", 0.621, 0.6891, 0.5652], ["N", 0.3592, 0.8327, 0.494], ["Y", 0.8179, 0.5739, 0.2169], ["N", 0.2802, 0.8477, 0.2733], ["O", 0.4566, 0.9416, 0.7045], ["O", 0.8601, 0.2674, 0.3781], ["O", 0.9544, 0.0634, 0.8083], ["N", 0.8583, 0.7297, 0.7709], ["O", 0.7557, 0.4595, 0.6132], ["O", 0.7935, 0.9502, 0.5442], ["O", 0.0431, 0.7897, 0.4973], ["O", 0.8291, 0.8255, 0.3355], ["O", 0.6348, 0.1479, 0.2768], ["Y", 0.6737, 0.2523, 0.4164], ["Y", 0.985, 0.9883, 0.5031], ["Y", 0.3627, 0.6471, 0.4425], ["O", 0.9755, 0.8992, 0.6041], ["O", 0.253, 0.1691, 0.8004], ["Y", 0.6158, 0.61, 0.776], ["Y", 0.5058, 0.6041, 0.3098], ["O", 0.5495, 0.1158, 0.546], ["Y", 0.571, 0.4417, 0.6584], ["Y", 0.3851, 0.5192, 0.9029], ["N", 0.476, 0.2877, 0.4729], ["N", 0.618, 0.4044, 0.7588], ["Y", 0.884, 0.3033, 0.2975], ["Y", 0.1283, 0.2597, 0.8354], ["O", 0.4856, 0.1039, 0.8218], ["Y", 0.0428, 0.9467, 0.3725], ["N", 0.9153, 0.5226, 0.2792], ["Y", 0.4793, 0.9596, 0.3342], ["O", 0.2402, 0.498, 0.5497], ["O", 0.6138, 0.8672, 0.3072], ["Y", 0.2003, 0.0563, 0.6207], ["Y", 0.2764, 0.7167, 0.566], ["Y", 0.8219, 0.6157, 0.3363], ["O", 0.8042, 0.3581, 0.4879], ["O", 0.8944, 0.9361, 0.4295], ["O", 0.5599, 0.7272, 0.4866], ["Y", 0.8464, 0.9278, 0.2651], ["O", 0.6688, 0.0652, 0.775], ["O", 0.9645, 0.6457, 0.6831], ["O", 0.1332, 0.1846, 0.3715], ["N", 0.4343, 0.1883, 0.6658], ["O", 0.1178, 0.4228, 0.3204], ["N", 0.7462, 0.597, 0.5146], ["O", 0.9278, 0.8071, 0.2215], ["O", 0.2627, 0.8853, 0.6131], ["Y", 0.4576, 0.8865, 0.7853], ["Y", 0.2531, 0.2235, 0.7188], ["Y", 0.4548, 0.2939, 0.8397], ["Y", 0.8589, 0.5226, 0.7584], ["O", 0.2415, 0.0174, 0.4226], ["O", 0.936, 0.1534, 0.2629], ["H", 0.3311, 0.8347, 0.2425], ["H", 0.64, 0.1043, 0.2455], ["H", 0.6458, 0.2734, 0.1954], ["H", 0.3664, 0.2087, 0.1982], ["H", 0.0058, 0.4345, 0.8271], ["H", 0.1767, 0.5565, 0.862], ["H", 0.2404, 0.2049, 0.9232], ["H", 0.581, 0.1227, 0.8281]]}, "definitions": "The barrier for holes is the channel's valence edge less the insulator's, and that for electrons is the insulator's conduction edge less the channel's. By our own rule, the glass's valence edge passes over one filled level for every 20 anions, which in oxides usually puts it 0.2 to 0.7 eV under the highest, and with nitrogen can put it further. Its conduction edge passes over up to as many empty levels that are spread over fewer than ten atoms.", "notes_on_the_results": {"caveats": ["Half or more of this design's stacks partly crystallised, so its mean barriers aren't those of a wholly amorphous insulator."], "why_null": "Most of this design's stacks have no gap, so charge can cross their interfaces and pin the line-up. The mean barriers are left null, as are those of each stack with no gap."}, "run_times": ["r²SCAN and HSE06 on the channel in our DFT code, 2 runs (3 to 12 atoms): 8 to 30 s each on 16 vCPUs (AMD EPYC, Intel Xeon).", "melt, quench and vibrations of the glass with PET-MAD, 6 runs (99 atoms): 997 to 1,136 s each on 4 vCPUs (Intel Xeon).", "r²SCAN relaxation of the glass in our DFT code, 6 runs (99 atoms): 90 to 743 s each on 16 vCPUs (AMD EPYC).", "levels of the glass in our DFT code, once with HSE06 and twice with dielectric-dependent PBE0, 6 runs (99 atoms): 201 to 365 s each on 16 vCPUs (AMD EPYC).", "melt and quench of the film with PET-MAD, 16 runs (122 atoms): 657 to 1,640 s each on 4 vCPUs (AMD EPYC, Intel Xeon).", "relaxation of the sheet on the film with PET-MAD and D3, 16 runs (158 atoms): 178 to 999 s each on 4 vCPUs (AMD EPYC, Intel Xeon).", "r²SCAN+rVV10 relaxation of the stack in our DFT code, 16 runs (158 atoms): 54 to 138 s each on 16 vCPUs (AMD EPYC, Intel Xeon)."]}